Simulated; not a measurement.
{"step": "Ir(acac)3* → Ir(acac)2* + acac*", "abbreviations": {"acac": "acetylacetonate, C5H7O2"}, "face": "IrAl(110)", "about": "Part of a network of reactions for the thermal atomic layer deposition of IrAl on itself. The slab was cut from the crystal at rev-vdW-DF2's lattice (a = 3.006 Å), and is 6.5 Å thick, with its lowest 50% of atoms held and Al and Ir outermost. In rev-vdW-DF2 it had the lowest surface energy, by only 1 to 3%, of 8 endings of 5 low-index faces that aren't polar, each in its smallest cell, at chemical potentials midway between those of the film's equilibria with its two neighbouring solids. In rev-vdW-DF2's tests of this slab with Cl, CO and an adatom, a finer k-mesh than the energies' moved an energy of adsorption by up to 0.04 eV (2.2%), a wider cell (where the site was the same) by 0.02 eV (1.0%), and more held layers by 0.08 eV (4.1%), where the percentages are of those energies' mean size.", "method": "Plane-wave PAW DFT in our DFT code. rev-vdW-DF2 made the structures and vibrations, from starts that learned potentials proposed, and r²SCAN+rVV10, optB88-vdW and RPBE are single points on those structures. optB88-vdW is close kin to rev-vdW-DF2, so their agreement shows little, and RPBE has no dispersion, so it binds large fragments too weakly. A star marks what is adsorbed. Each fragment is alone in its cell on a clean face, where a film that grows is crowded and rough. Energies are electronic, with no zero-point energy unless they say so. The slab is Al56Ir56, with its lowest 56 atoms held, in a cell of 1.79 nm² by 27.5 Å, with a dipole correction. Its k-mesh is 2×2 shifted for structures and 2×2 shifted for energies, which are extrapolated from a Gaussian smearing of 0.2 eV. Each energy had a search for lower electronic states. rev-vdW-DF2's also tested for a magnet, and the other methods have spin only where it found one. Wavenumbers are with the slab held still, so by the reduced mass the stretch of a bond to one of its atoms is too low, by up to about half where that atom is much the lighter. Reactants and products are each at their lowest found, and apart, from runs that aren't among those timed here. For a metal complex that any cycle doses, a whole silane, H2, O2, O3 and N2O, that is only among the forms in which it lands from the gas. Free molecules and solids were relaxed in rev-vdW-DF2 too, in cells and meshes of their own, and each method has one cutoff for them and the slab. Atoms count as bonded within 1.22 times the sum of their covalent radii plus 0.1 Å, and hollows of different stacking aren't told apart.", "search": "The learned potential PET-MAD began 64 scans, and refined the lowest. Another learned potential climbed from 32 copies of the lowest tops. A second search began from a low pose of Ir(acac)3* that DFT had relaxed. DFT tried 3 of the lowest paths, and a lower one may exist. Moves between sites and conformers are taken to be faster than the step. One calculator jumped between all these structures, which is the likely cause of any warning on its trajectory's energy.", "known_errors": ["Against 15 barriers of small molecules on Ru, Rh, Ir and NiAl, derived from measurements (three are those of functionals that match molecular beams, one of them RPBE), the mean absolute error was 0.41 eV (46% of the mean size) in rev-vdW-DF2, 0.50 (55%) in r²SCAN+rVV10, 0.35 (39%) in optB88-vdW and 0.16 (18%) in RPBE. On average rev-vdW-DF2 put the 7 from the gas 0.56 eV (77%) too low, the 5 splittings on the surface 0.29 eV (31%) too low and the 3 recombinations 0.28 eV (22%) too high. In rev-vdW-DF2, 29 differences between them of over 0.2 eV (0.87 on average) were 58% off, and 86% had the right sign. So rev-vdW-DF2 missed our pass mark (0.2 eV and 25%, with differences under 50% off and 85% right in sign). RPBE met it. Trends between faces are barely tested. No measured case had a halogen, a precursor or a large ligand, or was on Mo or a silicide.", "In all 26 whole reactions that were checked against tabulated enthalpies (of metal halides, carbonyls and RuO₄), all four methods put the way from the gaseous precursor to the film too far uphill, by a mean 1.6 to 1.9 eV a molecule (47% to 57% of the mean size). Their spread doesn't show this error, and how it's shared among the steps is unknown.", "A random 162 steps were searched again on PET-MAD alone, about three times as hard and from another seed. In rev-vdW-DF2 its top was over 0.1 eV lower (about 14% of a typical barrier) in 24, and that much higher in 11. Only 10 of the lower ones were converged saddles that lead to the products, and those were at most 0.5 eV lower.", "As a test of the program alone, VASP made r²SCAN+rVV10 single points on the same structures for 1099 steps of smaller fragments without spin. Its barriers differed from our DFT code's by a mean 0.004 eV (0.6% of their mean size), and by at most 0.03."], "outcome": "The top is a saddle that was converged on DFT's forces, with a negative curvature along its mode. DFT relaxations from its two sides gave the structures before and after it. Those could stop at 0.05 eV/Å, so either may be a shelf and no true minimum. It's the highest point of a path of several stages, not all of which DFT followed. The reactants are still whole on both sides of this saddle, so it only changes how they're bound. ", "reaction_energy_eV": {"rev-vdW-DF2": -2.05, "r²SCAN+rVV10": -1.95, "optB88-vdW": -2.0, "RPBE": -1.44, "range": "0.61 eV, 33% of their mean size (0.10 eV without RPBE)", "signs": "agree"}, "in_rev-vdW-DF2": {"apart": {"Ir(acac)3*": "C to 1 Ir (×5); O to 1 Al (×2); O to 1 Ir", "Ir(acac)2*": "Ir to 1 Ir; O to 1 Al (×3); C to 1 Ir (×3); C to 1 Al and 1 Ir", "acac*": "C to 1 Ir (×2); O to 1 Al and 1 Ir; O to 1 Al"}, "along_the_path": {"before": {"eV_against_the_top_on_the_structures_mesh": -0.84, "parting_Ir1–O7_Å": 2.04, "bonded": "C to 1 Ir (×2); O to 1 Al"}, "top": {"eV_against_the_top_on_the_structures_mesh": 0.0, "parting_Ir1–O7_Å": 2.06, "bonded": "C to 1 Ir (×2); O to 1 Al"}, "after": {"eV_against_the_top_on_the_structures_mesh": -1.9, "parting_Ir1–O7_Å": 2.08, "bonded": "Ir to 1 Al and 1 Ir; C to 1 Ir (×3); O to 1 Al; O to 1 Al and 1 Ir"}}, "at_the_top": {"bonds_to_the_slab_Å": {"C8–Ir(s)": [2.25], "C10–Ir(s)": [2.19], "O15–Al(s)": [1.79]}, "own_bonds_Å": {"C2–C6": 1.51, "Ir1–O7": 2.06, "C6–O7": 1.27, "C6–C8": 1.46, "C8–C10": 1.51, "C10–C11": 1.52, "C10–O15": 1.41, "C16–C20": 1.5, "Ir1–O21": 2.0, "C20–O21": 1.29, "C20–C22": 1.4, "C22–C24": 1.41, "C24–C25": 1.5, "Ir1–O29": 2.02, "C24–O29": 1.28, "C30–C34": 1.5, "Ir1–O35": 2.04, "C34–O35": 1.29, "C34–C36": 1.41, "C36–C38": 1.39, "C38–C39": 1.5, "Ir1–O43": 2.01, "C38–O43": 1.29}, "bader_charge_e": -0.74, "bader_charges_e": {"Ir1": 1.4, "C2": 0.01, "C6": 0.8, "O7": -1.09, "C8": -0.1, "C10": 0.4, "C11": 0.03, "O15": -1.24, "C16": 0.01, "C20": 0.69, "O21": -1.06, "C22": -0.06, "C24": 0.74, "C25": 0.01, "O29": -1.04, "C30": 0.0, "C34": 0.74, "O35": -1.07, "C36": -0.04, "C38": 0.7, "C39": 0.03, "O43": -1.01}, "work_function_eV": {"clean": 5.18, "with_it": 4.04}, "d_band_centre_of_the_bonded_atoms_when_clean_eV": -1.7, "largest_move_of_a_slab_atom_Å": 0.15, "wavenumbers_cm-1": "89i 18 29 35 45 54 59 64 83 86 91 109 119 121 124 137 160 163 166 174 189 199 212 220 227 241 253 259 264 270 274 285 290 295 308 355 403 429 434 448 461 461 524 533 545 598 618 629 633 642 648 650 681 695 773 775 790 838 923 924 927 935 944 956 989 997 998 1003 1010 1011 1013 1014 1015 1016 1021 1078 1136 1176 1183 1190 1257 1264 1325 1335 1339 1340 1342 1344 1349 1385 1390 1403 1404 1409 1412 1413 1414 1415 1418 1420 1427 1439 1446 1491 1504 1514 1528 1531 2898 2902 2914 2922 2925 2940 2956 2956 2991 2993 3001 3004 3013 3021 3022 3030 3035 3050 3055 3096 3112"}}, "notes": ["Ir(acac)3* is taken as it lands from the gas, with no full bond from its Ir to the slab. A form with one may be much lower, and may be the one in which it lands on another face.", "Whatever has over nine atoms other than H is in a wider cell than the rest. Each energy is taken against its own cell's clean slab.", "In RPBE the reactant lies above the free molecule at this structure, so that method's rates here mean little."], "run_times": ["a search for a fragment's poses with the learned potential PET-MAD (155 atoms): 2,780 s on 16 vCPUs (Intel Xeon).", "a search for a step's saddles with the learned potential PET-MAD, 3 runs (155 atoms): 5,157 to 6,464 s each on 16 vCPUs (AMD EPYC, Intel Xeon).", "rev-vdW-DF2 search for a saddle and its ends in our DFT code, with the learned potential PET-MAD choosing the steps, 3 runs (155 atoms): 1,806 to 20,586 s each on 16 vCPUs (AMD EPYC, Intel Xeon).", "rev-vdW-DF2 relaxation of a slab in our DFT code (112 atoms): 81 s on 16 vCPUs (AMD EPYC).", "rev-vdW-DF2 single point on a slab in our DFT code, with a search for lower electronic states, 3 runs (112 to 155 atoms): 55 to 534 s each on 16 vCPUs (AMD EPYC, Intel Xeon).", "r²SCAN+rVV10 single point on a slab in our DFT code, with a search for lower electronic states, 2 runs (112 to 155 atoms): 174 to 202 s each on 16 vCPUs (AMD EPYC).", "optB88-vdW single point on a slab in our DFT code, with a search for lower electronic states, 2 runs (112 to 155 atoms): 74 to 88 s each on 16 vCPUs (AMD EPYC).", "RPBE single point on a slab in our DFT code, with a search for lower electronic states, 2 runs (112 to 155 atoms): 48 s each on 16 vCPUs (AMD EPYC).", "searches for saddles and their ends with a learned potential, and not DFT (155 atoms): 40 s on one shared H100.", "rev-vdW-DF2 force constants of an adsorbate by finite differences in our DFT code, 8 runs (155 atoms): 979 to 3,192 s each on 16 vCPUs (AMD EPYC, Intel Xeon)."]}